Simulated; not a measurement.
{"formula": "Ta12W", "space_group": "R-3m", "property": "orbital make-up of the electronic states", "method": {"name": "r²SCAN, with Löwdin's projections of the states", "program": "our DFT code", "known_error": "In our tests on 61 crystals, our DFT code and VASP agreed within 0.05 eV on a centre and 1 point on a share nine times in ten, but another choice of orbitals often changes a share by 10 to 60% of itself, and typically moves a centre by 0.1 eV, or by 0.3 for an early metal's d and 0.7 for a metal's p."}, "notes": ["Our DFT code projects the states on free atoms' orbitals, made orthogonal by Löwdin's method, and our own script averages over energy, so counts and shares are approximate.", "A shell's centre is the mean energy of the middle 80% of its filled states, over all its element's atoms, and its marks are the means around their 10% and 90% points. Its count includes its share of the bonds, so a formally empty shell has one too.", "Energies are from the Fermi level, and states are counted down to −17 eV. A shell may have gaps between its marks, so its centre is a mean and needn't be a level. Weight in a distant band can pull a mark far out, and the centre too.", "Densities of states are of both spins, and are converged to about 5%, except beside narrow peaks and in dips. Those at the Fermi level are averaged over about 0.1 eV, so beside a steep edge they take in its tail.", "The rest of the states lies in shells that aren't named, such as most elements' outer s, or in no orbital, as between the atoms. Most metals' empty p shells aren't projected on, so their neighbours' counts and shares take in part of that weight.", "These states are calculated without spin–orbit coupling, which would split Ta 5d and W 5d."], "values": {"filled_shells": {"Ta 5d": {"electrons_per_atom": 4.0, "centre_eV": -1.82, "lower_mark_eV": -4.0, "upper_mark_eV": -0.5}, "W 5d": {"electrons_per_atom": 5.0, "centre_eV": -2.22, "lower_mark_eV": -4.2, "upper_mark_eV": -0.8}}, "states_at_the_fermi_level_per_eV_per_atom": 0.57, "mean_states_per_eV_per_atom_in_ranges_from_the_fermi_level": {"−1.5 to 0 eV": 1.44, "−0.3 to 0 eV": 0.9, "0 to 0.3 eV": 0.59, "0 to 1.5 eV": 0.66}, "shares_at_the_fermi_level_percent": {"Ta 5d": 79, "W 5d": 4, "the rest": 16}, "states_at_the_fermi_level_per_eV_per_atom_of_its_element": {"Ta 5d": 0.49, "W 5d": 0.33}}, "structure": {"cell": {"a": 5.421, "c": 28.303}, "sites": [["Ta", "6c", 0, 0, 0.1677], ["Ta", "6c", 0, 0, 0.3522], ["Ta", "6c", 0, 0, 0.455], ["Ta", "18h", 0.1655, 0.8345, 0.7427], ["W", "3a", 0, 0, 0]], "relaxed_in": "r²SCAN", "starting_structure": "a calculated one from the Open Quantum Materials Database"}, "ground_state": {"method": "r²SCAN", "program": "our DFT code", "energy_above_hull_meV_per_atom": 100, "magnetic_order": "none"}, "notes_on_the_results": {"notes": ["Within 1.5 eV of the Fermi level the density of states, per eV and atom and averaged over about 0.1 eV, is highest (1.99) at −1.25 eV. It stays above half of that from −1.73 to −0.48 eV, which reaches beyond those 1.5 eV. Within 1.5 eV of the Fermi level it is lowest (0.47) at +0.60 eV."]}, "run_times": {"this_property": ["Our DFT code, r²SCAN single point with density of states (13 atoms, 8×8×8 k-mesh, 14×14×14 k-mesh for the density of states): 87 s on 16 vCPUs (Intel Xeon)."]}}